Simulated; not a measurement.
{"formula": "BaPdZn2Ga", "space_group": "Imm2", "property": "optical response and colour of a metal", "method": {"name": "r²SCAN", "program": "dft", "known_error": "In our tests on 21 metals, its reflectance near 633 nm missed the measured one by 4 percentage points in the median, but by 19 to 28 in copper, TiN and AuAl₂, and in an earlier test by 38 in VN."}, "notes": ["The spectrum is that of independent particles, without local fields or spin–orbit coupling. The free electrons' damping isn't calculated, but taken as 0.1 eV. The transitions between bands are smeared by 0.1 eV, and their lifetimes, which would smooth peaks and dips, are left out.", "A reflectance is a flat surface's at normal incidence, and the colour is that of its mirror reflection in daylight. They and ε are means over polarisations. The film is free-standing and has that mean ε, and the sunlight is AM1.5G. The sphere is far smaller than the wavelength, and a value for a range is a mean over photon energy. The dip is the lowest clear local minimum from 390 to 750 nm, and its place is only rough.", "The lowest plasmon is taken as the first energy at which ε₁ rises through zero with an ε₂ under 2, or under 5 if that zero is sharp. The strongest peak of energy loss can lie far higher. Over 8 eV ε₁ often grazes zero, so the plasmon can be many eV wide, and another zero could have counted. Its energy hasn't been tested against measurement."], "structure": {"cell": {"a": 4.535, "b": 4.524, "c": 10.584}, "sites": [["Ba", "2a", 0, 0, 0], ["Pd", "2b", 0, 0.5, 0.2472], ["Zn", "2a", 0, 0, 0.3642], ["Zn", "2b", 0, 0.5, 0.7489], ["Ga", "2a", 0, 0, 0.6369]], "relaxed_in": "r²SCAN", "starting_structure": "a calculated one from the Alexandria database"}, "values": {"unscreened_plasma_energy_of_free_electrons_eV": 4.86, "least_unscreened_plasma_energy_over_polarisations_eV": 4.13, "polarisation_of_plasmon_and_onset": "along a", "lowest_plasmon_eV": 10.64, "interband_onset_eV": null, "reflectance_percent": {"450 nm": 53, "550 nm": 59, "633 nm": 66, "650 nm": 66}, "permittivity_at_633_nm": {"ε1": -9.6, "ε2": 13}, "dip_in_reflectance": {"wavelength_nm": 520, "reflectance_percent": 55}, "interband_ε2": {"0.5 eV": 45, "0.75 eV": 33, "1 eV": 39, "1.25 eV": 34, "1.5 eV": 22, "2 eV": 12, "3 eV": 6.8, "5 eV": 5.1}, "plasmonic_quality_−ε1/ε2_at_633_nm": 0.75, "colour_CIELAB": {"L*": 82, "a*": 3, "b*": 6, "C*": 6}, "sunlight_absorbed_by_an_opaque_piece_percent": 35, "daylight_through_a_10_nm_film_percent": 35, "width_of_hyperbolic_range_eV": 0.0, "absorption_of_a_small_sphere_in_water_um2_per_um3": {"400 to 700 nm": 28, "700 to 1350 nm": 4.5}, "mean_interband_ε2_from_800_to_2500_nm": 34}, "ground_state": {"method": "r²SCAN", "program": "dft", "energy_above_hull_meV_per_atom": 70, "magnetic_order": "none"}, "notes_on_the_results": {"notes": ["The free electrons' plasma energy is 4.86 eV (5.2 along a, 5.2 along b and 4.1 along c). The plasmon is given for light polarised along a, where the crystal conducts best. That polarisation's ε₁ first rises through zero at 4.14 eV, but with an ε₂ of 6.0 that is too damped to count as a plasmon. The lowest zero that is sharp, or has little loss, is the plasmon at 10.64 eV.", "Up to 8 eV, the mean ε₂ of the transitions between bands has a local peak of 40 at 1.0 eV. For light polarised along a, the ε₂ of the transitions between bands is already over 1 at 0.3 eV, the lowest energy that is looked at, so no onset is given. A clear window, in which it stays under 1 just above the plasmon, is looked for only where the plasmon lies under 5 eV.", "At 633 nm, depending on the polarisation, it reflects 66% along a, 64% along b and 67% along c, a contrast of 3 points.", "Between 0.5 and 5 eV, a small sphere of it in water absorbs with its most prominent peak at 2.80 eV, where its cross-section for each volume is 47 μm² per μm³ and ε is −2.5 + 4.1i for the polarisation that absorbs most. By 5 eV that cross-section has risen further, to 95. The sphere's plasmon needs ε₁ near −3.5 and a small ε₂.", "From 2.98 eV to 3.87 eV, ε₁ is negative for one polarisation and positive for another, and that is the widest of several such stretches. But to count as hyperbolic it has to be larger in size than ε₂ in both, and no such range is 0.05 eV wide. Within that stretch it comes nearest at 3.33 eV, where ε is −3.1 + 6.0i along a, −4.1 + 6.4i along b and 3.7 + 5.7i along c."]}, "run_times": {"this_property": ["r²SCAN single point with independent-particle optics (5 atoms, 576 k-points, 76 bands, k·p interpolation between the k-points): 47 s on 4 vCPUs (AMD EPYC)."]}}